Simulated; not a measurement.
{"formula": "Ba2Rh3Ge", "space_group": "R-3m", "property": "orbital make-up of the electronic states", "method": {"name": "r²SCAN, with Löwdin's projections of the states", "program": "our DFT code", "known_error": "In our tests on 61 crystals, our DFT code and VASP agreed within 0.05 eV on a centre and 1 point on a share nine times in ten, but another choice of orbitals often changes a share by 10 to 60% of itself, and typically moves a centre by 0.1 eV, or by 0.3 for an early metal's d and 0.7 for a metal's p."}, "notes": ["Our DFT code projects the states on free atoms' orbitals, made orthogonal by Löwdin's method, and our own script averages over energy, so counts and shares are approximate.", "A shell's centre is the mean energy of the middle 80% of its filled states, over all its element's atoms, and its marks are the means around their 10% and 90% points. Its count includes its share of the bonds, so a formally empty shell has one too.", "Energies are from the Fermi level, and states are counted down to −12 eV, or −17 for Ba 5p, Ge 4s and Ge 4p. A shell may have gaps between its marks, so its centre is a mean and needn't be a level. Weight in a distant band can pull a mark far out, and the centre too.", "Densities of states are of both spins, and are converged to about 5%, except beside narrow peaks and in dips. Those at the Fermi level are averaged over about 0.1 eV, so beside a steep edge they take in its tail.", "The rest of the states lies in shells that aren't named, such as most elements' outer s, or in no orbital, as between the atoms. Most metals' empty p shells aren't projected on, so their neighbours' counts and shares take in part of that weight.", "The empty d shell of Ba is projected on for the shares, and not for the counts.", "The d shell of Ba is wide enough to take in part of the neighbours' states, so its weight at the Fermi level can be too high.", "These states are calculated without spin–orbit coupling, which would split Ba 5p."], "values": {"filled_shells": {"Ba 5p": {"electrons_per_atom": 5.9, "centre_eV": -13.21, "lower_mark_eV": -14.1, "upper_mark_eV": -11.4}, "Rh 4d": {"electrons_per_atom": 8.6, "centre_eV": -1.86, "lower_mark_eV": -3.3, "upper_mark_eV": -0.8}, "Ge 4s": {"electrons_per_atom": 1.5, "centre_eV": -8.81, "lower_mark_eV": -9.7, "upper_mark_eV": -6.4}, "Ge 4p": {"electrons_per_atom": 3.1, "centre_eV": -2.97, "lower_mark_eV": -5.3, "upper_mark_eV": -0.8}}, "states_at_the_fermi_level_per_eV_per_atom": 0.45, "mean_states_per_eV_per_atom_in_ranges_from_the_fermi_level": {"−1.5 to 0 eV": 1.33, "−0.3 to 0 eV": 0.42, "0 to 0.3 eV": 0.46, "0 to 1.5 eV": 0.43}, "shares_at_the_fermi_level_percent": {"Rh 4d": 56, "Ge 4p": 16, "Ba 5d": 14, "Ge 4s": 1, "the rest": 13}, "states_at_the_fermi_level_per_eV_per_atom_of_its_element": {"Ba 5d": 0.18, "Rh 4d": 0.51, "Ge 4s": 0.018, "Ge 4p": 0.43}}, "structure": {"cell": {"a": 5.86, "c": 12.364}, "sites": [["Ba", "6c", 0, 0, 0.3686], ["Rh", "9d", 0.5, 0, 0.5], ["Ge", "3a", 0, 0, 0]], "relaxed_in": "r²SCAN", "starting_structure": "a calculated one from the Alexandria database"}, "ground_state": {"method": "r²SCAN", "program": "our DFT code", "energy_above_hull_meV_per_atom": 63, "magnetic_order": "none"}, "notes_on_the_results": {"notes": ["Within 1.5 eV of the Fermi level the density of states, per eV and atom and averaged over about 0.1 eV, is highest (2.32) at −0.90 eV. Within 1.5 eV of the Fermi level it is lowest (0.31) at +0.85 eV."]}, "run_times": {"this_property": ["Our DFT code, r²SCAN single point with density of states, 2 runs (6 atoms, 8×8×8 k-mesh, 14×14×14 k-mesh for the density of states): 16 to 24 s each on 16 vCPUs (Intel Xeon).", "Of these, the runs added for the analysis of the shells (methods run: r²SCAN) used 6.4 vCPU-minutes.", "Of these, the runs added for the analysis of the Fermi level (methods run: r²SCAN) used 4.3 vCPU-minutes.", "A calculation may also rest on runs that weren't added for it."]}}